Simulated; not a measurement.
{"formula": "BaCuScSe3", "space_group": "Cmcm", "property": "lattice thermal conductivity", "of": {"temperature_K": 600}, "method": {"name": "the phonons' Boltzmann equation with three-phonon, four-phonon and isotope scattering, and wave-like tunnelling between branches, on forces from r²SCAN", "program": "The DFT code, phono3py 4.13 and FourPhonon 1.3, with our own scripts for the force constants", "known_error": "In our tests near 300 K, some in PBEsol, crystals that were too anharmonic for this method or had imaginary modes came out at 0.3 to 4 times the measured value."}, "notes": ["The crystal is taken as perfectly ordered, and any mixing of its elements on one kind of site, as in a solid solution, would usually lower the conductivity, and greatly if their masses differ widely.", "An element's sites are numbered in the order in which the structure lists them.", "Wavevectors q are in the reciprocal axes of the conventional cell.", "The remaining notes are on the crystal's structure and ground state.", "r²SCAN puts Cu's and Ag's filled d levels too high, so such a compound's gap is typically 0.6 to 1.1 eV too narrow, and can close."], "caution": "Some of these results are doubtful; see the notes after them.", "values": {"conductivity_W_per_m_K": null}, "structure": {"cell": {"a": 4.061, "b": 13.928, "c": 10.247}, "sites": [["Ba", "4c", 0, 0.2525, 0.25], ["Cu", "4c", 0, 0.5329, 0.25], ["Sc", "4a", 0, 0, 0], ["Se", "4c", 0, 0.9345, 0.25], ["Se", "8f", 0, 0.3709, 0.5532]], "relaxed_in": "r²SCAN", "starting_structure": "a calculated one, made by putting other elements into a structure from the Materials Project or the Crystallography Open Database and relaxing it with the learned potential PET-OMat"}, "ground_state": {"method": "r²SCAN", "program": "dft", "energy_above_hull_meV_per_atom": 0, "magnetic_order": "none"}, "notes_on_the_results": {"notes": ["The conductivity isn't settled, since in displacements as large as thermal motion's at 600 K the cubic forces are 31.4% of the harmonic ones, and we trust force constants of the lattice at rest only up to 30%. Its phonons' widths are on average 6.3% of their frequencies. The fitted force constants give no imaginary phonon.", "The solution itself came to 1.18 W/(m K), as a mean over directions. That and the figures below may be far off, and count as no values. In our tests, crystals that were too anharmonic mostly came out at 0.4 to 0.9 times their measured conductivities, but CuI at 4 times. The force constants were fitted to the forces in 118 randomly displaced supercells, with Born charges found by perturbation theory with r²SCAN.", "By direction, the solution came to 1.66 W/(m K) along a, 0.84 along b and 1.05 along c.", "The heat capacity is 1.70 MJ/(m³ K). In displacements as large as classical thermal motion's, the cubic forces are 31% of the harmonic ones. The strongest bonds set that figure, which says little of a loosely held atom. Over all the modes, most of which carry little heat, the phonons' widths are on average 6.3% of their frequencies, and would be 4.0% without four-phonon scattering. Four-phonon collisions make 17% of the scattering of those that carry the heat.", "Half of the heat is carried by phonons below 45 cm⁻¹, and nine tenths below 127, in a spectrum that reaches 263. Half is carried by free paths of over 9.2 nm, in modes that hold 1.4% of the heat capacity. Half is carried by phonons that are faster than 2.1 km/s, and half by those that live longer than 4.5 ps. These medians follow whichever modes still carry the heat, so more scattering can raise them.", "By frequency, in steps of 20 cm⁻¹ from zero, the shares of the heat are 14, 31, 20, 10, 6, 8, 3, 2 and 2%, with 5% above 180. By branch, counted from the lowest at each wavevector, the first 6 carry 18, 20, 23, 4, 4 and 2%, and the other 30 together 28%.", "These are the 8 modes with the largest shares of the heat on this mesh of 750 wavevectors, each with its number of equivalent wavevectors, its frequency, speed and lifetime, and their joint share: branch 3 at q = (0, 1/5, 0), ×2, 18 cm⁻¹, 3.8 km/s, 42 ps, 3.5%; branch 3 at q = (1/15, 0, 0), ×2, 24 cm⁻¹, 4.4 km/s, 23 ps, 3.1%; branch 2 at q = (1/15, 1/5, 0), ×4, 17 cm⁻¹, 2.2 km/s, 39 ps, 2.3%; branch 3 at q = (1/15, 1/5, 0), ×4, 32 cm⁻¹, 4.3 km/s, 8.8 ps, 1.9%; branch 3 at q = (1/15, 1/5, 1/5), ×8, 39 cm⁻¹, 3.6 km/s, 6.0 ps, 1.8%; branch 3 at q = (1/15, 0, 1/5), ×4, 35 cm⁻¹, 3.7 km/s, 8.5 ps, 1.5%; branch 1 at q = (1/15, 0, 0), ×2, 13 cm⁻¹, 2.3 km/s, 39 ps, 1.5%; branch 2 at q = (0, 0, 1/5), ×2, 15 cm⁻¹, 2.3 km/s, 28 ps, 1.3%. The modes nearest Γ also stand for the longer waves that the mesh misses, so their shares, and those of the lowest frequencies, depend on the mesh. The four-phonon rates are sampled at random, so the lifetime and share of a mode that is scattered mostly that way can be far off.", "It would be 20% higher without four-phonon scattering, the same with one isotope of each element, and the same by relaxation times, which treat every collision as resisting the flow. Tunnelling between modes gives 17% of it, or 0.21 W/(m K), which is left out of the shares of the heat above. Our own correction for the longest sound waves, which phono3py's mesh samples poorly, gives 9% of the conductivity. In grains of 100 nm, whose walls scatter every phonon, it is 1.02 W/(m K), or 86% as much. That includes 0.21 W/(m K) of tunnelling, which was calculated again with the walls' scattering added to the modes' widths. Of the heat in those grains, tunnelling aside, half is carried below 52 cm⁻¹ and nine tenths below 135, and the lowest three branches carry 55%. With tunnelling, the conductivity within such a grain is 1.46 W/(m K) along a, 0.68 along b and 0.94 along c. Tunnelling isn't calculated again for the mean values without four-phonon scattering and with one isotope of each element, but is held at 0.21 W/(m K).", "By the fitted force constants, the lowest optical mode at Γ is 55 cm⁻¹, moving the atoms mostly along a, with 41% of its kinetic energy on Ba, 34% on Cu and 25% on Se (22% on Se1); and the lowest mode of the waves that double the cell, at q = (0, 0, 1/2), is 32 cm⁻¹, moving the atoms mostly along b, with 46% of its kinetic energy on Se (31% on Se2 and 15% on Se1), 35% on Ba and 12% on Cu. Under 40 cm⁻¹ the fit can be off by tens of cm⁻¹, and can hide a weak instability. A mode can be low because its atoms are heavy, so these shares needn't show which atom is held most loosely.", "At 600 K its phonons are strongly damped. Heat then also shifts their frequencies, which is left out, and can change the value by a third or more.", "A separate calculation of its harmonic spectrum, by frozen waves, found no imaginary mode at its own wavevectors."]}, "run_times": {"this_property": ["Drawing of randomly displaced supercells: 1 s on 4 vCPUs (AMD EPYC).", "r²SCAN single point, 98 runs: from 12 s (48 atoms, 6 k-points) to 70 s (60 atoms, 24 k-points) on 16 vCPUs (AMD EPYC), summing to 33 min.", "r²SCAN single point, 24 runs: from 32 s to 41 s (both of those: 36 atoms, 2×2×2 k-mesh) on 4 vCPUs (AMD EPYC), summing to 14 min.", "r²SCAN DFPT permittivity and Born charges with their ground state (12 atoms, 96 k-points, further k-points of its own for the field's response): 2.8 min on 4 vCPUs (AMD EPYC 9R45).", "phono3py and FourPhonon, phonon Boltzmann transport with three-phonon scattering and randomly sampled four-phonon processes, after a fit of force constants to given forces (12 atoms, 750 three-phonon q-points): 4.2 min on 16 vCPUs (AMD EPYC).", "Together these used 11 vCPU-hours."]}}